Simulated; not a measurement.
{"formula": "NiFeSe4", "space_group": "P2_1/c", "property": "phonon spectrum", "method": {"name": "harmonic phonons by finite displacements in r²SCAN", "program": "The DFT code for the forces and phonopy 4.13 for the interpolation, with our own scripts for the force constants and sums", "known_error": "In our tests of r²SCAN on magnetic insulators, mostly with a U, the highest optical frequency at Γ, without any longitudinal shift, was typically 1% from the measured one and at worst 35% (17 crystals), and the entropy, which lacks the spins' part, up to 22% too low (4)."}, "notes": ["The force constants are from frozen waves at 8 distinct wavevectors, on a superlattice that is at least 11 Å across.", "The LO–TO splitting is from Born charges and ε∞ found by perturbation theory with PBEsol+U, on the crystal as relaxed in PBEsol+U, with a U of 3.5 eV on Fe and 6.2 eV on Ni, so the longitudinal modes and the highest frequency are less sure than the rest.", "The optical frequencies at Γ are without the shift of the longitudinal modes.", "The sums over the modes are given whether or not the crystal survives to each temperature, and leave out anharmonicity, thermal expansion and the spins' part.", "An instability between the calculated wavevectors could be missed, as could a weak one to a uniform strain.", "The Debye temperature is that of a Debye spectrum with the same mean frequency, and can lie far from the usual one, which rests on the sound waves.", "The dispersion's lines are in the reciprocal axes of the conventional cell, and run from Γ up to the wave that doubles the primitive cell. A point with * is interpolated, which is least sure for the lowest branches, and can make a real mode imaginary. At ζ = 0 the longitudinal modes have their shift for that direction.", "Wavevectors q are in the reciprocal axes of the conventional cell.", "The remaining notes are on the crystal's structure and ground state.", "r²SCAN's large moments can open a gap in a chalcogenide or pnictide of Fe, Co or Ni that is really a metal, as FeSe is, though a real gap may also be over twice as wide.", "r²SCAN can choose the wrong magnetic order, or give one to a crystal that really has none."], "structure": {"cell": {"a": 5.92, "b": 5.901, "c": 5.89, "beta": 90.31}, "sites": [["Ni", "2a", 0, 0, 0], ["Fe", "2d", 0.5, 0, 0.5], ["Se", "4e", 0.1261, 0.1128, 0.3874], ["Se", "4e", 0.391, 0.6248, 0.3744]], "relaxed_in": "r²SCAN", "starting_structure": "a calculated one from the Alexandria database"}, "values": {"has_imaginary_modes": false, "highest_frequency_cm-1": 290, "optical_frequencies_at_gamma_cm-1": [119, 121, 122, 128, 135, 142, 167, 169, 174, 175, 182, 182, 184, 186, 187, 188, 189, 195, 195, 196, 200, 210, 210, 224, 245, 247, 249, 256, 256, 260, 267, 271, 283], "highest_longitudinal_frequency_at_gamma_cm-1": 288, "frequencies_at_zone_boundary_cm-1": {"q = (1/2, 0, 0)": [80, 81, 81, 85, 129, 130, 139, 141, 144, 150, 154, 156, 160, 167, 171, 171, 186, 187, 191, 196, 199, 200, 203, 208, 215, 215, 234, 240, 242, 248, 249, 257, 258, 279, 287, 290], "q = (0, 1/2, 0)": [81, 81, 84, 84, 134, 134, 144, 144, 147, 147, 155, 155, 156, 156, 171, 171, 185, 185, 190, 190, 201, 201, 207, 207, 213, 213, 237, 237, 256, 256, 258, 258, 268, 268, 277, 277], "q = (0, 0, 1/2)": [81, 81, 84, 84, 134, 134, 141, 141, 148, 148, 156, 156, 164, 164, 170, 170, 186, 186, 188, 188, 196, 196, 203, 203, 217, 217, 235, 235, 256, 256, 262, 262, 268, 268, 275, 275], "q = (1/2, 1/2, 0)": [107, 107, 117, 117, 121, 121, 130, 130, 144, 144, 152, 152, 166, 166, 170, 170, 174, 174, 185, 185, 199, 199, 208, 208, 215, 215, 237, 237, 245, 245, 267, 267, 270, 270, 286, 286], "q = (0, 1/2, 1/2)": [109, 109, 117, 117, 124, 124, 125, 125, 144, 144, 157, 157, 163, 163, 172, 172, 178, 178, 180, 180, 188, 188, 215, 215, 218, 218, 229, 229, 256, 256, 259, 259, 277, 277, 281, 281], "q = (1/2, 0, 1/2)": [110, 110, 114, 114, 124, 124, 128, 128, 141, 141, 154, 154, 170, 170, 174, 174, 175, 175, 179, 179, 197, 197, 209, 209, 215, 215, 234, 234, 246, 246, 266, 266, 276, 276, 283, 283], "q = (1/2, 1/2, 1/2)": [119, 119, 129, 129, 130, 130, 136, 136, 143, 143, 146, 146, 155, 155, 158, 158, 186, 186, 190, 190, 195, 195, 198, 198, 216, 216, 228, 228, 247, 247, 263, 263, 280, 280, 288, 288]}, "dispersion_cm-1": {"(ζ, 0, 0)": {"ζ = 0": [0, 0, 0, 119, 121, 122, 128, 135, 142, 168, 169, 174, 175, 182, 182, 184, 186, 188, 188, 189, 195, 195, 197, 200, 210, 210, 224, 245, 247, 249, 256, 256, 260, 268, 271, 286], "ζ = 1/4*": [43, 43, 74, 110, 115, 125, 133, 138, 144, 155, 163, 164, 175, 176, 177, 180, 183, 186, 190, 193, 194, 199, 202, 204, 212, 212, 227, 245, 245, 248, 253, 258, 258, 273, 280, 288], "ζ = 1/2": [80, 81, 81, 85, 129, 130, 139, 141, 144, 150, 154, 156, 160, 167, 171, 171, 186, 187, 191, 196, 199, 200, 203, 208, 215, 215, 234, 240, 242, 248, 249, 257, 258, 279, 287, 290]}, "(0, ζ, 0)": {"ζ = 0": [0, 0, 0, 119, 121, 122, 128, 135, 142, 167, 169, 174, 175, 182, 182, 184, 186, 187, 188, 189, 195, 195, 196, 200, 210, 212, 224, 245, 247, 249, 256, 257, 260, 267, 275, 283], "ζ = 1/4*": [43, 44, 76, 110, 116, 127, 132, 137, 144, 159, 163, 164, 164, 175, 182, 182, 183, 184, 188, 191, 198, 201, 203, 204, 210, 211, 229, 245, 248, 252, 256, 258, 263, 272, 273, 279], "ζ = 1/2": [81, 81, 84, 84, 134, 134, 144, 144, 147, 147, 155, 155, 156, 156, 171, 171, 185, 185, 190, 190, 201, 201, 207, 207, 213, 213, 237, 237, 256, 256, 258, 258, 268, 268, 277, 277]}, "(0, 0, ζ)": {"ζ = 0": [0, 0, 0, 119, 121, 122, 128, 135, 142, 167, 169, 174, 175, 182, 182, 184, 186, 187, 188, 189, 195, 195, 196, 200, 210, 212, 224, 246, 247, 249, 256, 256, 260, 269, 271, 286], "ζ = 1/4*": [43, 44, 77, 110, 115, 127, 136, 136, 144, 154, 160, 169, 172, 175, 177, 180, 182, 186, 189, 190, 192, 197, 204, 205, 212, 212, 226, 243, 252, 253, 258, 259, 263, 269, 271, 282], "ζ = 1/2": [81, 81, 84, 84, 134, 134, 141, 141, 148, 148, 156, 156, 164, 164, 170, 170, 186, 186, 188, 188, 196, 196, 203, 203, 217, 217, 235, 235, 256, 256, 262, 262, 268, 268, 275, 275]}}, "density_of_states": {"bin_width_cm-1": 20, "percent_of_modes": [0, 0, 1, 2, 3, 6, 11, 12, 12, 14, 12, 5, 9, 11, 4]}, "mean_frequency_cm-1": 187, "mean_frequency_by_element_cm-1": {"Ni": 169, "Fe": 241, "Se": 179}, "debye_temperature_of_the_mean_frequency_K": 360, "widest_gap_cm-1": 0, "zero_point_energy_meV_per_atom": 34.9, "vibrational_free_energy_meV_per_atom": {"50 K": 35, "100 K": 32, "200 K": 17, "298 K": -9, "600 K": -131, "1000 K": -351}, "vibrational_entropy_J_per_K_mol_atoms": {"50 K": 1.7, "100 K": 8.1, "200 K": 20.7, "298 K": 29.7, "600 K": 46.4, "1000 K": 59.0}, "isochoric_heat_capacity_J_per_K_mol_atoms": {"50 K": 4.8, "100 K": 14.2, "200 K": 21.3, "298 K": 23.2, "600 K": 24.5, "1000 K": 24.8}, "isochoric_specific_heat_at_298_K_J_per_g_K": 0.323, "mean_on_site_force_constant_N_per_m": {"Ni": 104, "Fe": 201, "Se": 161}, "rms_displacement_along_one_axis_at_298_K_Å": {"Ni": 0.077, "Fe": 0.062, "Se": 0.066}, "rms_displacement_along_one_axis_at_0_K_Å": {"Ni": 0.043, "Fe": 0.037, "Se": 0.037}, "rms_displacement_by_axis_at_298_K_Å": {"Ni": {"a": 0.079, "b": 0.076, "c": 0.076}, "Fe": {"a": 0.062, "b": 0.062, "c": 0.061}, "Se": {"a": 0.067, "b": 0.066, "c": 0.066}}}, "ground_state": {"method": "r²SCAN", "program": "dft", "energy_above_hull_meV_per_atom": 20, "magnetic_order": "antiferromagnetic"}, "notes_on_the_results": {"notes": ["The zone's boundary is listed only where a wave doubles the cell. The softest mode there has 77% of its kinetic energy on Se and 23% on Fe, and moves the atoms mostly along c.", "The spectrum has no gap wider than 6 cm⁻¹.", "The forces are those of its calculated antiferromagnetic order at 0 K."]}, "run_times": {"this_property": ["r²SCAN single point, 92 runs (spin-polarised): from 30 s (12 atoms, 256 k-points) to 6.6 min (24 atoms, 128 k-points) on 16 vCPUs, summing to 5.1 h.", "PBEsol+U single point (12 atoms, 48 k-points, spin-polarised): 39 s on 4 vCPUs (Intel Xeon).", "PBEsol+U single point, 2 runs (12 atoms, spin-polarised): 13 s (200 k-points) and 34 s (256 k-points) on 16 vCPUs.", "PBEsol+U relaxation (12 atoms, 96 k-points, spin-polarised, 6 steps): 39 s on 16 vCPUs (Intel Xeon).", "PBEsol+U single point with band energies, 3 runs (12 atoms, 200 k-points, spin-polarised): from 23 s (bands at 30 k-points) to 38 s (bands at 345 k-points) on 16 vCPUs, summing to 98 s.", "PBEsol+U DFPT permittivity and Born charges with their ground state (12 atoms, 108 k-points, further k-points of its own for the field's response, spin-polarised): 4.1 min on 16 vCPUs (AMD EPYC).", "phonopy, phonon spectrum and thermal properties from given force constants (12 atoms): 6 s on 4 vCPUs (Intel Xeon).", "phonopy, phonon density of states from given force constants (12 atoms): 3 s on 4 vCPUs (Intel Xeon).", "phonopy, phonon dispersion from given force constants (12 atoms): 1 s on 4 vCPUs (Intel Xeon).", "Together these used 84 vCPU-hours."]}}